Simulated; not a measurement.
{"property": "adsorption energy beyond DFT", "adsorbate": "HfCl4", "adsorbate_name": "hafnium tetrachloride", "adsorbate_formula": "Cl4Hf", "surface": "bare MgO(100)", "series": ["Adsorption of compounds of Hf on bare MgO(100), changing the ligands", "Adsorption of the compounds MCl4 on bare MgO(100), changing the central atom M", "Adsorption of HfCl4 on bare oxides, changing the oxide"], "definition": "The energy of the slab with one adsorbate, less those of the relaxed clean slab and the free adsorbate, so that a negative one means binding. It has no zero-point, thermal or spin–orbit term.", "slab": "The slab was cut from the bulk crystal, with 3 planes, of which the lowest is held. Its back is bare and relaxed. Its cell has 48 Mg and 48 O, and one adsorbate on one side, which is 0.71 per nm².", "structures": "A value beyond DFT is from single points on r²SCAN+rVV10's lattice and structures, and not at its own minimum. The structure with the adsorbate is the lowest found in which it stays whole, from poses that learned potentials proposed. Its Hf is bonded to 1 O of the surface; 4 of its Cl are each bonded to 1 Mg of the surface. Within the slab 1 Mg–O bond opened.", "methods": {"RPA": "Exact exchange and the RPA's correlation on PBEsol's orbitals, with PAW, cutoffs of 570 eV for the orbitals and 200 eV for the response, and the DFT code's own corrections for that cutoff and for the mesh. It takes the whole slab, without spin, in a cell 18 Å high, with the Γ point, and the free adsorbate in a box. rSE adds renormalised single excitations.", "the functionals": "Plane-wave PAW DFT, with a dipole correction and Gaussian smearing of 0.01 eV, extrapolated to none. r²SCAN+rVV10 relaxed the slabs at a cutoff of 570 eV with the Γ point. rev-vdW-DF2, RPBE-D3, HSE06-D3 and ωB97M-V are self-consistent single points on those structures, at 510 eV (570 for ωB97M-V). D3 is the dftd3 library's, with zero damping for RPBE and Becke–Johnson damping for HSE06. The free adsorbate is in a box, at Γ. The DFT code's cutoffs are the middle of a smooth edge, and its single points have its search for lower electronic states. The slab's runs have no spin, and that with the adsorbate was tested for a magnetic state."}, "known_errors": {"beyond DFT": "This sort of face and adsorbate is unchecked against measurements. Against 25 measured energies of small molecules on bare MgO, TiO₂ and ZnO, RPA+rSE erred by 0.15 eV (24%) on average, nearly all by binding too strongly, which met our marks; RPA erred by 0.09 eV (15%) on average, which met our marks; r²SCAN+rVV10 erred by 0.12 eV (20%) in the same cases. rSE can overshoot in bonds to a metal with an empty d shell, as it did by 0.23 eV (29%) against 13 measurements on TiO₂. In 76 adsorptions on covalent faces, mostly weak ones (with a median of 0.4 eV), correcting a cluster to CCSD(T) moved RPA+rSE by 0.03 eV (6%) on average, and the RPA alone lay 0.09 eV (17%) from the result. In tests of convergence alone, a finer mesh or a higher response cutoff moved the RPA by 0.01 eV (1%) on average.", "the functionals": "Against 25 measured energies of small molecules on bare MgO, TiO₂ and ZnO, r²SCAN+rVV10 passed our check. It missed them by 0.12 eV on average (20% of their mean), always binding too strongly, and changes between like cases by 0.08 eV (23%). The other methods' errors in the energies were 9% in rev-vdW-DF2, 17% in RPBE-D3, 24% in HSE06-D3 and 19% in ωB97M-V. None of those adsorbates had Cl or Hf, so this case counts as unchecked. In 76 adsorptions of molecules on silicon and, less often, its oxide and nitride, mostly weak ones, the mean differences from our values corrected to CCSD(T) were 8% (0.05 eV) for r²SCAN+rVV10, 10% for rev-vdW-DF2, 12% for ωB97M-V, 15% for RPBE-D3 and 17% for HSE06-D3. In 70 random cases, two searches that were at least as thorough as this one differed by over 0.05 eV in five (by up to 1.2 eV, or about 50%), and in a sixth only one of them found a minimum with the molecule whole. So a lower structure is missed in a few per cent or more. In 25 cases, 1.3 to 2 times the area moved the energy by 0.02 eV on average (1%), and 0.19 at most. In 27 cases on nine crystalline faces, a slab half as thick again moved it by 0.01 eV on average (1%) and 0.08 at most, but on rutile TiO₂(110) the thickness moved it by up to 0.3 eV (12%)."}, "adsorption_energy_eV": {"RPA+rSE": -2.38, "RPA": -2.13, "r²SCAN+rVV10": -2.46, "rev-vdW-DF2": -2.03, "RPBE-D3": -2.16, "HSE06-D3": -2.95, "ωB97M-V": -2.57}, "agreement": "All the methods agree on the sign.", "parts_of_RPA+rSE_eV": {"without_correlation": -1.0, "RPA_correlation": -1.13, "single_excitations": -0.25}, "structure": {"about": "In Å, from the slab's nearest atom, with z along the outward normal.", "cell_ang": [[11.866, 0.0, 0.0], [0.0, 11.866, 0.0], [0.0, 0.0, 25.0]], "adsorbate": ["Hf 0.00 0.00 1.92", "Cl -1.69 1.69 2.27", "Cl 1.69 1.69 2.27", "Cl -1.70 -1.70 2.26", "Cl 1.69 -1.69 2.27"], "nearest_atoms_of_the_slab": ["O 0.00 0.00 0.00", "Mg -1.59 -1.59 -0.46", "Mg 1.59 1.59 -0.46", "Mg -1.59 1.59 -0.46", "Mg 1.59 -1.59 -0.47", "O -3.00 -3.00 -0.55", "O 3.00 3.00 -0.55", "O -3.00 3.00 -0.55", "O 3.00 -3.00 -0.55", "O 0.00 -2.96 -0.53", "O -2.96 0.00 -0.53", "O 0.00 2.96 -0.54", "O 2.96 0.00 -0.54", "Mg 0.00 0.00 -2.71"]}, "run_times": ["the RPA on PBEsol's orbitals, in the DFT code, 2 runs (96 to 101 atoms): 47 to 49 s each on one H200.", "the RPA on PBEsol's orbitals, for the free adsorbate, in the DFT code (5 atoms): 23 s on one H100."]}